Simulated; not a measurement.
{"formula": "Y6Ni2Cu", "space_group": "Immm", "property": "relaxed structure and formation energy", "method": {"name": "r²SCAN", "program": "dft", "known_error": "On alloys and other crystals with few anions or none in our tests, it missed measured formation enthalpies by 0.05 eV per atom and volumes by 1.5% on average. Its competing phases and elements may have used any of our builds. Put on one zero, their energies agreed within 0.13 meV per atom in nine of ten, but about one magnetic run in fifty ended in another state."}, "notes": ["A learned potential took the relaxation's first steps, and DFT finished it. No distortion of lower symmetry was looked for, except any that an order of spins or orbitals brings, so the crystal may be unstable against one.", "The hull is built from a list of measured and predicted phases of these elements, in the same method. Most of those were relaxed by a learned potential and then loosely by DFT, which in a few left the potential's cell as it was.", "In our tests the cohesive energies of 22 transition metals missed by 0.4 eV per atom on average, and a compound carries its elements' errors in proportion.", "The states at the Fermi level are averaged over about 0.1 eV.", "A label such as Y1 counts that element's sites, in the structure's order.", "The formation energy is relative to hcp Y (ferromagnetic in r²SCAN, unlike the real metal; the moments lower that metal by about 40 meV per Y atom), ferromagnetic fcc Ni and fcc Cu.", "Our list of phases has no other structure of this formula, so none was compared."], "structure": {"cell": {"a": 9.378, "b": 9.558, "c": 9.729}, "sites": [["Y", "8l", 0, 0.3133, 0.2432], ["Y", "8m", 0.1903, 0, 0.1722], ["Y", "8n", 0.2738, 0.3238, 0], ["Ni", "4g", 0, 0.1572, 0], ["Ni", "4i", 0, 0, 0.3835], ["Cu", "2b", 0, 0.5, 0.5], ["Cu", "2d", 0.5, 0, 0.5]], "relaxed_in": "r²SCAN", "before_relaxation": {"source": "a calculated one from the Alexandria database", "space_group": "Immm", "cell": {"a": 9.402, "b": 9.528, "c": 9.803}, "sites": [["Y", "8l", 0, 0.3128, 0.2442], ["Y", "8m", 0.1912, 0, 0.1733], ["Y", "8n", 0.2736, 0.323, 0], ["Ni", "4g", 0, 0.1578, 0], ["Ni", "4i", 0, 0, 0.3821], ["Cu", "2b", 0, 0.5, 0.5], ["Cu", "2d", 0.5, 0, 0.5]]}}, "values": {"formation_energy_eV_per_atom": -0.201, "energy_above_hull_meV_per_atom": 33, "cohesive_energy_eV_per_atom": 4.41, "band_gap_eV": 0.0, "states_at_fermi_level_per_eV_per_atom": 0.87, "unenhanced_sommerfeld_coefficient_mJ_per_K2_per_mol_of_atoms": 2.04, "density_g_per_cm3": 5.44, "volume_Å3_per_atom": 24.22, "magnetic_order": "none", "dimensions_of_bonding": 3, "is_polar": false, "nearest_neighbours_Å": {"Ni–Ni": 2.27, "Y–Ni": 2.72, "Y–Cu": 2.96}, "neighbours": {"Y1": "2 Ni at 2.80 and 3.29 Å, 2 Cu at 2.96 and 3.07 Å and 9 Y at 3.49 to 3.57 Å", "Y2": "3 Ni (1 at 2.72 and 2 at 2.87 Å), 10 Y at 3.35 to 3.62 Å and 1 Cu at 3.35 Å", "Y3": "3 Ni (2 at 2.94 and 1 at 3.02 Å), 2 Cu at 3.07 and 3.75 Å and 9 Y at 3.37 to 3.62 Å", "Ni1": "8 Y (2 at 2.80, 4 at 2.87 and 2 at 3.02 Å), 1 Ni at 3.00 Å and 1 Cu at 3.28 Å", "Ni2": "1 Ni at 2.27 Å and 8 Y (2 at 2.72, 4 at 2.94 and 2 at 3.29 Å)", "Cu1": "12 Y (4 at 3.07, 4 at 3.35 and 4 at 3.75 Å) [icosahedron]", "Cu2": "8 Y (4 at 2.96 and 4 at 3.07 Å) and 2 Ni at 3.28 Å"}, "lowest_mixture_of_other_formulas": [{"formula": "Y3Ni", "space_group": "Pnma", "share_of_atoms": 0.667, "formation_energy_eV_per_atom": -0.206, "structure_is_from": "the Materials Project"}, {"formula": "Y4NiCu3", "space_group": "Pm", "share_of_atoms": 0.296, "formation_energy_eV_per_atom": -0.282, "structure_is_by_analogy": true}, {"formula": "YNi", "space_group": "Pnma", "share_of_atoms": 0.037, "formation_energy_eV_per_atom": -0.374, "structure_is_from": "the Materials Project"}], "energy_above_that_mixture_meV_per_atom": 33}, "notes_on_the_results": {"notes": ["The relaxed crystal is itself among the listed phases, one from Alexandria.", "No lower state came from starting with parallel or opposed spins."]}, "run_times": {"relaxation_and_ground_state": ["The learned potential PET-OMat, first guess at the structure, which DFT may not use (18 atoms): 7 s on 4 vCPUs (AMD EPYC).", "r²SCAN single point, 2 runs (18 atoms): 18 s (72 k-points, light settings) and 44 s (3×3×3 k-mesh, spin-polarised) on 4 vCPUs (AMD EPYC).", "r²SCAN single point, 18 runs: from 13 s to 47 s (both of those: 18 atoms, 72 k-points, spin-polarised, light settings) on 16 vCPUs, summing to 7.2 min.", "r²SCAN relaxation (18 atoms, 96 k-points, 5 steps): 20 s on 16 vCPUs (AMD EPYC).", "r²SCAN single point with band energies (18 atoms, 96 k-points, bands at 107 k-points): 27 s on 16 vCPUs (AMD EPYC).", "Together these used 2.2 vCPU-hours."]}}